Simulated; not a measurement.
{"formula": "Y2Cu2Si3", "space_group": "Cmcm", "property": "orbital make-up of the electronic states", "method": {"name": "r²SCAN, with Löwdin's projections of the states", "program": "our DFT code", "known_error": "In our tests on 61 crystals, our DFT code and VASP agreed within 0.05 eV on a centre and 1 point on a share nine times in ten, but another choice of orbitals often changes a share by 10 to 60% of itself, and typically moves a centre by 0.1 eV, or by 0.3 for an early metal's d and 0.7 for a metal's p."}, "notes": ["Our DFT code projects the states on free atoms' orbitals, made orthogonal by Löwdin's method, and our own script averages over energy, so counts and shares are approximate.", "A shell's centre is the mean energy of the middle 80% of its filled states, over all its element's atoms, and its marks are the means around their 10% and 90% points. Its count includes its share of the bonds, so a formally empty shell has one too.", "Energies are from the Fermi level, and states are counted down to −12 eV, or −17 for Y 4d and Si 3p. A shell may have gaps between its marks, so its centre is a mean and needn't be a level. Weight in a distant band can pull a mark far out, and the centre too.", "Densities of states are of both spins, and are converged to about 5%, except beside narrow peaks and in dips. Those at the Fermi level are averaged over about 0.1 eV, so beside a steep edge they take in its tail.", "The rest of the states lies in shells that aren't named, such as most elements' outer s, or in no orbital, as between the atoms. Most metals' empty p shells aren't projected on, so their neighbours' counts and shares take in part of that weight.", "The d shell of Y is wide enough to take in part of the neighbours' states, so its weight in the filled states and at the Fermi level can be too high."], "values": {"filled_shells": {"Y 4d": {"electrons_per_atom": 2.3, "centre_eV": -3.03, "lower_mark_eV": -8.0, "upper_mark_eV": -0.7}, "Cu 3d": {"electrons_per_atom": 9.7, "centre_eV": -3.81, "lower_mark_eV": -4.8, "upper_mark_eV": -2.6}, "Si 3p": {"electrons_per_atom": 3.1, "centre_eV": -3.66, "lower_mark_eV": -7.0, "upper_mark_eV": -1.3}}, "states_at_the_fermi_level_per_eV_per_atom": 0.21, "mean_states_per_eV_per_atom_in_ranges_from_the_fermi_level": {"−1.5 to 0 eV": 0.3, "−0.3 to 0 eV": 0.15, "0 to 0.3 eV": 0.26, "0 to 1.5 eV": 0.35}, "shares_at_the_fermi_level_percent": {"Y 4d": 49, "Si 3p": 30, "Cu 3d": 9, "the rest": 13}, "states_at_the_fermi_level_per_eV_per_atom_of_its_element": {"Y 4d": 0.36, "Cu 3d": 0.064, "Si 3p": 0.15}}, "structure": {"cell": {"a": 4.172, "b": 17.525, "c": 6.571}, "sites": [["Y", "4c", 0, 0.0513, 0.25], ["Y", "4c", 0, 0.842, 0.25], ["Cu", "8f", 0, 0.3114, 0.5613], ["Si", "4c", 0, 0.2224, 0.25], ["Si", "8f", 0, 0.4384, 0.0693]], "relaxed_in": "r²SCAN", "starting_structure": "a calculated one from the Alexandria database"}, "ground_state": {"method": "r²SCAN", "program": "our DFT code", "energy_above_hull_meV_per_atom": 41, "magnetic_order": "none"}, "notes_on_the_results": {"notes": ["Within 1.5 eV of the Fermi level the density of states, per eV and atom and averaged over about 0.1 eV, is highest (0.52) at the upper end of that range. Within 1.5 eV of the Fermi level it is lowest (0.12) at −0.25 eV."]}, "run_times": {"this_property": ["Our DFT code, r²SCAN single point with density of states (14 atoms, 486 k-points, 2,560-point k-mesh for the density of states): 50 s on 16 vCPUs (AMD EPYC)."]}}